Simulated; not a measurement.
{"formula": "DyPSe3S", "space_group": "P-1", "property": "doping limits", "method": {"name": "r²SCAN+rVV10 supercells of the charged native defects, at one k-point, corrected for their size, and set against HSE06's band edges", "program": "VASP 6.6.1, with our DFT code for the band edges and the permittivity, and pydefect 0.10.1 for the correction", "known_error": "Where two crystals' limits differed by 0.75 eV or more, the one with the lower value had reached the higher measured carrier density in 26 of 26 p-type pairs, mostly against three oxides, and 36 of 47 n-type ones, and in wide gaps the limits can be too hopeful by 0.7 eV or more."}, "notes": ["A limit is the Fermi level at which the first of these native defects costs nothing, and says nothing of whether a dopant dissolves or is shallow.", "The remaining notes are on the crystal's structure and ground state.", "Dy is calculated as trivalent, with its 4f electrons held in the core, so their moment and levels are left out. Its PAW file is pslibrary's, regenerated with an added f projector that was set by agreement with VASP.", "The gap in r²SCAN+rVV10 is typically 20 to 30% too narrow, by our tests."], "structure": {"cell": {"a": 6.641, "b": 6.8, "c": 7.163, "alpha": 84.93, "beta": 88.43, "gamma": 80.18}, "sites": [["Dy", "2i", 0.2116, 0.1968, 0.0656], ["P", "2i", 0.3076, 0.7705, 0.7989], ["Se", "2i", 0.0737, 0.0423, 0.7344], ["Se", "2i", 0.1222, 0.5321, 0.7683], ["Se", "2i", 0.4267, 0.2612, 0.3841], ["S", "2i", 0.3951, 0.7777, 0.073]], "relaxed_in": "r²SCAN+rVV10", "starting_structure": "a calculated one from the Open Quantum Materials Database"}, "values": {"host_band_gap_eV": 2.12, "p_type_limit_above_valence_band_eV": null, "n_type_limit_below_conduction_band_eV": null, "growth_for_these_limits": "the best for each doping"}, "ground_state": {"method": "r²SCAN+rVV10", "program": "our DFT code", "energy_above_hull_meV_per_atom": 12, "magnetic_order_without_4f_moments": "none"}, "notes_on_the_results": {"notes": ["The limits are from vacancies of Dy, P, Se and S; the vacancy of a whole PSe₃S ion; interstitial Dy, P, Se and S; the antisites S on Dy, S on P, Se on Dy, Se on P, Dy on S, Dy on Se, P on Dy, Dy on P, P on S and P on Se. Net charges are in brackets, with any spin. With its electrons paired, each is taken at its usual charges, or, if it has none, at growing charges of both signs, up to one that is too great for it, and beyond 4 only as far as its ions' full charges lead. Unpaired electrons are tried where one of those states has a level for them. A listed state needn't be the defect's stable one anywhere in the gap, and at a high charge may include carriers that the host traps beside it. No molecular ion was calculated as an interstitial. The supercell has 48 atoms, and its images lie 11.0 Å apart. There, at one mean-value k-point, away from Γ, VASP relaxed 105 defect structures with PBEsol, and then, with r²SCAN+rVV10, each defect's best at each charge that it held. A relaxation stops, often at its first step in the second functional, once it is predicted to gain under 4 meV more in the first or 8 meV in the second, and that gain is counted. One that runs out of steps may have up to 50 meV left. The size correction (after Kumagai and Oba) uses a static permittivity of 5.5 to 10.9 by axis.", "Aligned by the mean electrostatic potential, HSE06's valence-band top lies 0.29 eV below r²SCAN+rVV10's, and its conduction-band bottom 0.27 eV above r²SCAN+rVV10's, whose gap is 1.57 eV with the supercell's settings. The 4f electrons of Dy are held in the core, so any band edge, level or trapping that they would bring is left out. The chemical potentials are bounded by the crystal's competing phases, calculated in our DFT code with r²SCAN+rVV10 at 0 K. Any lower form of its own formula is ignored. These energies put the crystal 12 meV per atom above its competing phases of other formulas, which is within the functional's error, so it is taken as level with them, which narrows the chemical potentials' range or fixes them.", "p-type limit: not settled, since the whole cell rearranged around interstitial P (5+), S on Dy (+), S on Dy (3+), one form of Se on Dy (3+) and one form of Dy on Se (5+), which might pin first. The structures that did settle put it at −0.21 eV or more, counted from the valence-band top into the gap. Only with the Fermi level at that value would interstitial Dy (3+) cost nothing. This is with chemical potentials, counted from the elements at 0 K, of −5.74 eV for Dy, −0.19 eV for P, 0.00 eV for Se and −0.37 eV for S, in equilibrium with elemental Se, solid DyPS₄ from the Materials Project, solid DyPSe₄ from OQMD and solid P₂Se₇ (structure by analogy). The limit depends on how stable solid DyPSe₄ and solid P₂Se₇ really are, for which only a predicted structure was used.", "In that growth, with the Fermi level at the valence-band top, the formation energies, in the order in which the donors would pin it, are 0.62 eV for interstitial Dy (3+), 0.60 eV for Se on Dy (2+, spin 1/2), 0.91 eV for Se on Dy (3+), 0.70 eV for the Se vacancy (2+), 0.73 eV for P on Dy (2+), 1.34 eV for the S vacancy (3+, spin 1/2), 0.46 eV for Se on Dy (+), 0.96 eV for the S vacancy (2+), 2.94 eV for Dy on Se (5+), 1.85 eV for Dy on Se (3+), 1.27 eV for interstitial Dy (2+, spin 1/2), 0.65 eV for P on Dy (+, spin 1/2), 1.07 eV for the S vacancy (+, spin 1/2), 1.23 eV for Se on P (+), 1.23 eV for the Se vacancy (+, spin 1/2) and 1.71 eV for S on P (+). Where a defect costs more at a greater charge, by these energies it never takes that charge with the Fermi level in the gap. For the PSe₃S vacancy (3+), Dy on S (+), Dy on S (3+), Dy on S (5+) and Dy on Se (+) there is only a rough estimate from PBEsol, by which each would pin the Fermi level later. Interstitial Dy (3+) has 1 S at 2.77 Å, 5 Se at 2.85 to 3.05 Å and 1 P at 3.29 Å.", "n-type limit: not settled, since the whole cell rearranged around S on Dy (5−) and Se on Dy (5−), which might pin first. The structures that did settle put it at −0.05 eV or more, counted from the conduction-band bottom into the gap. Only with the Fermi level at that value would the Dy vacancy (3−) cost nothing. This is with chemical potentials, counted from the elements at 0 K, of −5.34 eV for Dy, −0.02 eV for P, −0.14 eV for Se and −0.52 eV for S, in equilibrium with solid DyPS₄ from the Materials Project, solid DyPSe₄ from OQMD, solid Dy₈Se₁₅ (structure by analogy) and solid PSe from the Materials Project. The limit depends on how stable solid DyPSe₄ and solid Dy₈Se₁₅ really are, for which only a predicted structure was used.", "In that growth, with the Fermi level at the conduction-band bottom, the formation energies, in the order in which the acceptors would pin it, are 0.15 eV for the Dy vacancy (3−), 0.59 eV for Se on Dy (3−), 0.63 eV for the Dy vacancy (2−, spin 1/2), 0.94 eV for Se on Dy (2−, spin 1/2), 0.53 eV for Se on Dy (−), 1.71 eV for S on Dy (3−), 0.60 eV for P on S (−), 1.29 eV for S on Dy (2−, spin 1/2), 1.54 eV for Dy on P (2−), 1.57 eV for interstitial Se (2−), 0.79 eV for P on Se (−), 3.40 eV for the P vacancy (4−, spin 1/2), 4.66 eV for the P vacancy (5−), 1.88 eV for interstitial S (2−), 1.18 eV for S on Dy (−), 1.76 eV for interstitial Se (−, spin 1/2), 2.10 eV for interstitial S (−, spin 1/2), 2.21 eV for Dy on P (−, spin 1/2) and 3.23 eV for Dy on Se (−). Where a defect costs more at a greater charge, by these energies it never takes that charge with the Fermi level in the gap. For Dy on S (−), Dy on S (3−) and Dy on Se (3−) there is only a rough estimate from PBEsol, by which each would pin the Fermi level later. Around the Dy vacancy (3−), its 2 nearest S (at first 2.80 to 2.90 Å away) move about 0.25 Å outwards, its 5 nearest Se (at first 2.83 to 2.97 Å away) move by up to 0.3 Å outwards and 0.2 Å inwards, and its nearest P (at first 3.41 Å away) moves about 0.1 Å inwards.", "Dy on Se (4+) is left out, since it doesn't hold that charge here, and takes electrons from the valence band or from distant atoms. The S vacancy (2−), the S vacancy (−), the Se vacancy (2−) and the Se vacancy (−) are left out, since each doesn't hold that charge here, and gives electrons to the conduction band or to distant atoms. Whether a defect holds a charge was tested only in PBEsol or r²SCAN, so a state that is left out might be held with the Fermi level between r²SCAN's band edge and HSE06's."]}, "run_times": {"this_property": ["Our DFT code, r²SCAN single point (12 atoms, 36 k-points): 14 s on 4 vCPUs (Intel Xeon).", "Our DFT code, r²SCAN single point (12 atoms, 140 k-points): 19 s on 16 vCPUs (Intel Xeon).", "Our DFT code, r²SCAN single point with band energies, 2 runs (12 atoms, 36 k-points): 10 s (bands at 66 k-points) and 12 s (bands at 126 k-points) on 16 vCPUs (AMD EPYC).", "Our DFT code, r²SCAN single point with band energies, 2 runs (12 atoms): 24 s (36 k-points, bands at 15 k-points) and 33 s (60 k-points, bands at 4 k-points) on 4 vCPUs (Intel Xeon).", "Our DFT code, HSE06 single point with band energies (12 atoms, 36 k-points, bands at 5 k-points): 3.9 min on 16 vCPUs (AMD EPYC).", "Our DFT code, r²SCAN DFPT Γ-point phonons, permittivity and Born charges with their ground state (12 atoms, 48 k-points, 576-point k-mesh for the field's response in a reduced basis): 11 min on 16 vCPUs (AMD EPYC).", "pydefect, finite-size charge corrections, 141 runs: 2 to 5 s each on 4 vCPUs, summing to 7.6 min.", "Its runs, timed or not, include those on the perfect crystal, and any on an element, but not those behind its hull of competing phases."]}}